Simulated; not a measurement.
{"material": "amorphous Ga₁₇In₁₃Te₇₀", "family": "selector and phase-change alloys", "design": {"base": "Te", "second": "In", "second_percent": 13, "third": "Ga", "third_percent": 17, "fourth": null, "fourth_percent": 0}, "nominal_atomic_percent": {"Ga": 17.0, "In": 13.0, "Te": 70.0}, "method": "One cell of this glass, which learned potentials quenched from the melt and DFT then relaxed. One cell's values scatter about the glass's. The melts were cooled under a load, which was chosen to bring six trial glasses near their measured densities. So fast a quench leaves more disorder than a real glass has, and the composition may really crystallise or unmix. VASP then calculated the cells in r²SCAN+rVV10 at one k-point, without spin. A cell counts as relaxed if no force is over 0.15 eV/Å. A learned potential proposes how the ions follow a strain or a field, and directions in which it slides are pinned. That can leave one cell's modulus a fifth too high. The moduli are Voigt's averages, an upper bound. Neighbours are counted within 0.4 Å of the sum of their covalent radii but not across four-membered rings, and their means are over the atoms. The mean bond length averages each kind of bond's median. The formation energy is from the elements' crystals and molecules, whose runs had their own cutoff and k-meshes, with no correction. The electrons' responses are plain r²SCAN's. The spectrum is of independent electrons on a finer mesh, with the empty bands raised by HSE06's shift. Tauc's line is fitted where α is 100,000 to 400,000 per cm. The index is at 1550 nm, from that spectrum alone. The index leaves out the defects' absorption, below the Tauc gap or under 0.25 eV in r²SCAN. A nearly gapless cell's index can be a fifth from the others'.", "check_against_measurements": {"summary": "Against measurements on chalcogenide films and glasses, this method's mean error, and its root-mean-square error in a change, were: density 3% low and 4% (32 cases, and 1 with no value); Young's modulus 14% low and 20% (32 cases); index 7% high and 11% (18 cases); dielectric constant κ 4% high and 24% (8 cases, and 2 with no value); Tauc gap 22% low and 29% (27 cases). Over amorphous materials of all sorts, they were 1% high and 2% for 50 bond lengths, and 1% high and 13% for 53 coordination numbers. Between like materials the Tauc gap did no better than predicting no change. There were too few cases to judge dielectric constant κ. No formation energy or thermal conductivity was compared.", "properties": {"density": {"bar": "met", "least_change_taken_as_resolved": "10%"}, "Young's modulus": {"bar": "missed, with an error in a change of 20%, against a bar of 13% and 44% for predicting no change", "least_change_taken_as_resolved": "22%"}, "refractive index": {"bar": "missed, with an error in a change of 11%, against a bar of 3.5% and 22% for predicting no change", "least_change_taken_as_resolved": "13%"}, "mean bond length": {"bar": "missed, with an error in a change of 2.7% among films, against a bar of 2% and 22% for predicting no change", "least_change_taken_as_resolved": "4%"}, "mean coordination number": {"bar": "missed, with an error in a change of 13% (15% among films), against a bar of 10% and 69% for predicting no change", "least_change_taken_as_resolved": "17%"}}, "failed": {"Tauc gap, between like materials": "an error in a change of 29%, against a bar of 9% and 24% for predicting no change"}}, "atoms_in_the_cell": {"Ga": 17, "In": 13, "Te": 70}, "density_g_per_cm3": 5.587, "youngs_modulus_gpa": 25.585, "mean_coordination": 3.04, "mean_bond_length_angstrom": 2.766, "formation_energy_ev_per_atom": -0.212, "static_dielectric_constant": 27.321, "refractive_index": 4.135, "tauc_gap_ev": 0.545, "bulk_modulus_gpa": 19.674, "shear_modulus_gpa": 9.969, "electronic_dielectric_constant": 13.625, "hse06_gap_between_levels_at_gamma_ev": 0.785, "failures": [], "structure_from_the_learned_potential": {"cubic_cell_side_angstrom": 14.953, "positions_angstrom": {"Ga": [[7.757, 11.604, 11.824], [6.621, 3.607, 7.946], [0.141, 5.138, 6.003], [4.008, 9.074, 13.228], [13.317, 12.776, 7.714], [9.334, 6.032, 13.116], [7.394, 13.172, 0.638], [4.117, 5.419, 5.598], [1.851, 7.986, 3.671], [14.428, 2.476, 12.272], [0.768, 14.158, 10.491], [10.266, 11.211, 8.774], [9.779, 7.422, 1.812], [1.027, 7.74, 13.961], [14.859, 13.682, 4.027], [10.672, 4.743, 7.02], [14.662, 10.706, 1.396]], "In": [[3.946, 6.269, 11.011], [1.953, 3.705, 2.813], [12.357, 7.838, 14.584], [9.583, 10.875, 3.269], [13.049, 1.851, 8.64], [0.338, 10.093, 10.265], [7.282, 4.2, 0.884], [2.415, 8.197, 7.668], [3.915, 11.208, 1.964], [10.782, 14.026, 1.644], [8.427, 5.779, 4.906], [5.178, 1.095, 2.606], [9.745, 3.371, 10.781]], "Te": [[11.611, 14.805, 7.277], [12.058, 1.624, 11.31], [14.392, 4.485, 3.618], [7.351, 6.701, 2.447], [14.142, 3.996, 14.373], [7.74, 10.247, 8.312], [6.292, 3.919, 5.342], [6.458, 14.784, 11.789], [9.148, 2.734, 8.095], [3.388, 6.622, 13.947], [1.578, 10.123, 12.926], [7.205, 11.885, 5.914], [9.996, 13.433, 4.214], [5.896, 12.429, 13.539], [3.678, 3.392, 11.199], [4.629, 12.949, 6.374], [13.665, 12.6, 10.341], [3.174, 1.735, 4.423], [11.116, 10.062, 11.027], [3.606, 6.083, 3.131], [14.057, 1.099, 0.814], [11.616, 5.58, 1.416], [9.457, 7.048, 7.129], [6.758, 5.612, 13.084], [3.105, 10.142, 4.391], [13.587, 0.866, 4.814], [1.459, 7.043, 9.959], [3.118, 13.055, 10.555], [11.298, 8.717, 3.408], [6.549, 12.595, 9.721], [2.043, 14.25, 2.669], [7.895, 9.039, 11.192], [13.658, 11.471, 3.635], [14.025, 6.436, 12.696], [8.585, 0.572, 0.347], [6.259, 0.245, 6.448], [0.281, 7.8, 5.809], [3.671, 0.204, 12.394], [10.063, 3.978, 14.676], [0.63, 13.632, 6.65], [13.176, 4.635, 7.99], [10.56, 4.036, 4.546], [13.102, 8.368, 9.984], [10.479, 6.009, 10.848], [9.446, 11.614, 0.458], [7.955, 1.892, 2.776], [11.919, 10.784, 6.857], [0.197, 8.09, 1.57], [5.072, 1.627, 8.614], [6.215, 6.018, 9.018], [1.686, 12.285, 0.591], [2.199, 10.883, 8.354], [9.903, 12.999, 12.304], [5.037, 9.11, 10.826], [7.088, 9.79, 4.117], [5.116, 7.566, 6.879], [0.658, 0.239, 12.894], [5.635, 9.814, 0.174], [1.011, 3.567, 10.372], [5.817, 13.261, 2.682], [2.193, 3.293, 0.049], [7.239, 2.972, 12.145], [12.861, 13.747, 14.749], [0.865, 1.104, 8.592], [2.349, 4.241, 7.05], [12.032, 1.727, 2.586], [4.958, 2.496, 0.163], [9.524, 8.322, 14.292], [9.776, 13.79, 9.429], [13.017, 10.564, 14.338]]}}, "structure_relaxed_by_dft": {"cubic_cell_side_angstrom": 15.112, "positions_angstrom": {"Ga": [[7.721, 11.714, 12.076], [6.755, 3.648, 8.017], [0.224, 5.145, 5.996], [3.928, 9.257, 13.366], [13.374, 12.827, 7.849], [9.534, 6.102, 13.238], [7.399, 13.347, 0.65], [4.201, 5.434, 5.66], [1.964, 8.119, 3.742], [14.636, 2.549, 12.343], [0.718, 14.245, 10.536], [10.328, 11.204, 8.958], [9.895, 7.471, 1.788], [1.063, 7.907, 14.169], [14.956, 13.951, 4.205], [10.848, 4.806, 6.994], [14.817, 10.913, 1.527]], "In": [[3.921, 6.296, 11.14], [2.063, 3.77, 2.831], [12.585, 7.94, 14.942], [9.687, 11.042, 3.259], [13.166, 1.848, 8.714], [0.372, 10.147, 10.39], [7.401, 4.211, 0.853], [2.473, 8.186, 7.77], [3.886, 11.395, 2.01], [10.872, 14.161, 1.569], [8.529, 5.803, 4.914], [5.25, 1.097, 2.608], [9.933, 3.485, 10.8]], "Te": [[11.697, 14.888, 7.49], [12.225, 1.728, 11.417], [14.63, 4.527, 3.595], [7.464, 6.703, 2.418], [14.358, 4.042, 14.494], [7.805, 10.236, 8.591], [6.385, 3.944, 5.401], [6.456, 14.975, 11.906], [9.316, 2.795, 8.127], [3.425, 6.779, 14.09], [1.504, 10.33, 13.13], [7.446, 11.848, 6.153], [10.001, 13.649, 4.142], [5.842, 12.663, 13.718], [3.672, 3.424, 11.305], [4.901, 13.056, 6.469], [13.791, 12.643, 10.475], [3.31, 1.832, 4.474], [11.271, 10.074, 11.166], [3.693, 6.185, 3.202], [14.185, 1.061, 0.722], [11.725, 5.585, 1.488], [9.659, 7.115, 7.076], [6.933, 5.628, 13.239], [3.193, 10.29, 4.469], [13.454, 0.919, 4.844], [1.442, 7.104, 10.08], [3.112, 13.147, 10.561], [11.405, 8.863, 3.331], [6.717, 12.856, 9.924], [2.017, 14.5, 2.833], [7.714, 9.118, 11.496], [13.819, 11.687, 3.76], [14.236, 6.532, 12.935], [8.606, 0.584, 0.291], [6.409, 0.258, 6.513], [0.36, 7.821, 5.859], [3.568, 0.198, 12.332], [10.247, 4.03, 14.82], [0.581, 13.641, 6.809], [13.344, 4.628, 7.98], [10.63, 3.977, 4.553], [13.24, 8.475, 10.053], [10.604, 6.133, 10.932], [9.445, 11.758, 0.431], [8.066, 1.884, 2.734], [11.882, 10.905, 6.926], [0.304, 8.292, 1.653], [5.204, 1.645, 8.691], [6.277, 6.038, 9.114], [1.655, 12.56, 0.712], [2.144, 10.908, 8.343], [9.959, 12.996, 12.491], [4.946, 9.252, 10.931], [7.234, 9.912, 4.224], [5.205, 7.573, 6.992], [0.61, 0.232, 12.955], [5.58, 10.025, 0.152], [1.026, 3.553, 10.408], [5.866, 13.41, 2.741], [2.305, 3.375, 0.036], [7.381, 3.125, 12.102], [12.888, 13.96, 14.73], [0.799, 0.985, 8.572], [2.417, 4.253, 7.104], [12.184, 1.725, 2.501], [5.057, 2.492, 0.135], [9.746, 8.384, 14.423], [9.803, 13.838, 9.643], [13.156, 10.691, 14.642]]}}, "run_times": ["melt and quench on a learned NEP in LAMMPS, and an anneal on PET-MAD-S 1.6, 6 runs (100 atoms): 889 to 1,041 s each on 4 vCPUs (AMD EPYC).", "r²SCAN+rVV10 relaxation in VASP, 6 runs (100 atoms): 499 to 2,018 s each on 16 vCPUs (AMD EPYC, Intel Xeon).", "r²SCAN response to a field in VASP, 2 runs (100 atoms): 1,832 to 3,787 s each on 16 vCPUs (AMD EPYC, Intel Xeon).", "r²SCAN+rVV10 force constants in VASP, 2 runs (100 atoms): 679 to 858 s each on 16 vCPUs (AMD EPYC).", "r²SCAN+rVV10 elastic constants in VASP, 6 runs (100 atoms): 891 to 2,011 s each on 16 vCPUs (AMD EPYC, Intel Xeon).", "HSE06 levels in VASP, 4 runs (100 atoms): 187 to 276 s each on 16 vCPUs (AMD EPYC).", "r²SCAN optical spectrum in VASP, 4 runs (100 atoms): 668 to 1,069 s each on 16 vCPUs (AMD EPYC, Intel Xeon).", "r²SCAN response to a field in VASP, with no result, 2 runs: 151 to 9,071 s each on 16 vCPUs (AMD EPYC)."]}